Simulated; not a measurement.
{"formula": "AgCd2GaS4", "space_group": "Pmn2_1", "property": "large polarons", "method": {"name": "r²SCAN, by Fröhlich's model and Feynman's solution of it, from the band masses, the Born charges and the vibrations at Γ", "program": "dft", "known_error": "In our tests on six simple semiconductors and halides, the electrons' coupling lay within 20% of the value that follows from measurements in five (listed by Devreese, arXiv:cond-mat/0004497) and was half of it in CuCl (whose measured phonon we took from memory), and holes, edges of d or f bands and compounds of Pb, Bi or Po weren't tested."}, "notes": ["Masses are in electron masses, at the polar phonons' energy from each band edge, and α is the Fröhlich coupling. The model leaves out short-range forces, which can trap a carrier whatever its α.", "The remaining notes are on the crystal's structure and ground state.", "r²SCAN puts Cu's and Ag's filled d levels too high, so such a compound's gap is typically 0.6 to 1.1 eV too narrow, and can close."], "structure": {"cell": {"a": 8.179, "b": 6.925, "c": 6.632}, "sites": [["Ag", "2a", 0, 0.1595, 0], ["Cd", "4b", 0.2471, 0.324, 0.496], ["Ga", "2a", 0, 0.8227, 0.4998], ["S", "2a", 0, 0.1338, 0.6144], ["S", "2a", 0, 0.8198, 0.1556], ["S", "4b", 0.2325, 0.675, 0.6125]], "relaxed_in": "r²SCAN", "starting_structure": "a measured one from the Crystallography Open Database"}, "values": {"electron_frohlich_coupling": 0.518, "electron_polaron_binding_meV": 18, "electron_polaron_mass_m_e": 0.19, "hole_frohlich_coupling": 1.34, "hole_polaron_binding_meV": 48, "hole_polaron_mass_m_e": 1.3, "mean_longitudinal_polar_phonon_meV": 35}, "ground_state": {"method": "r²SCAN", "program": "dft", "energy_above_hull_meV_per_atom": 0, "magnetic_order": "none"}, "notes_on_the_results": {"notes": ["ε∞ is 5.72 and ε₀ is 8.96, and 1/ε∞ − 1/ε₀, as a mean over directions, is 0.0632. The longitudinal polar modes that screen most lie between 19 and 45 meV.", "Electrons, at Γ: the conductivity mass is 0.17, and α uses ⟨√m⟩² = 0.17. Summed over the polar modes, α is 0.52, and with a mean phonon of 35 meV the length √(ħ/2mω) is 25.2 Å. The polaron is bound by 18.4 meV, and its mass is 0.19.", "Holes, at Γ: the conductivity mass is 0.93, and α uses ⟨√m⟩² = 1.1. Summed over the polar modes, α is 1.34, and with a mean phonon of 35 meV the length √(ħ/2mω) is 9.8 Å. The polaron is bound by 47.9 meV, and its mass is 1.3. With the band's anisotropy, the coupling adds to the polaron's mass, to first order, as α = 1.96 would in a round band. By direction and band, the masses run from about 0.19 to 3.3 or more, so one mass stands for them only roughly. The band is no ellipsoid, and by a rough estimate its warping could change the polaron's mass by a tenth to a fifth.", "Each band within 0.12 eV of an edge is calculated out to 0.4 Å⁻¹ from it, and interpolated smoothly between the calculated directions. The conductivity mass is from the carriers' mean squared speed in those bands, by Boltzmann's weights. Their kT is set to two fifths of the phonons' energy, so that a parabolic band's current would be carried at that energy.", "For the coupling and the range of masses, a band is taken as a parabola in each direction, which understates α and the polaron's mass where it flattens further out. Where it doesn't reach the phonons' energy, the parabola is fitted where it comes nearest to that, and is rough. In the coupling, a split-off band counts by its Boltzmann factor at 300 K, or is left out if it's over 0.04 eV away and flat in some direction. A polaron's mass is the conductivity mass times the factor that Feynman's whole solution gives for the ellipsoid that best fits its band."]}, "run_times": {"this_property": ["r²SCAN DFPT Γ-point phonons, permittivity and Born charges with their ground state (16 atoms, 48 k-points, 640-point k-mesh for the field's response in a reduced basis): 12 min on 16 vCPUs (AMD EPYC).", "r²SCAN single point with band energies (16 atoms, 36 k-points, bands at 56 k-points): 20 s on 16 vCPUs (AMD EPYC).", "Together these used 3.2 vCPU-hours."]}}